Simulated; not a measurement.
{"formula": "MnSiO3", "space_group": "Cmme", "property": "the elastic constants, and the bulk, shear and Young's moduli", "method": {"name": "small strains, starting from the crystal as relaxed in BLYP", "program": "our DFT code", "run_in": "BLYP", "as_run": ["Our DFT code strained the relaxed crystal, in BLYP."], "by_quantity": ["bulk modulus: BLYP, Hill's mean"], "in_general": "The cell is strained slightly along each independent direction, its atoms are relaxed, and the elastic constants are read from the stresses, in the ground state's own method and magnetic order. The moduli are Hill's means for a dense polycrystal at 0 K. They say how a perfect crystal gives at first, and nothing of when it yields or breaks. Our DFT code, VASP or ABINIT gives the forces and stresses, and our own scripts fit the constants to them. Outside our DFT code they also relax the atoms, and they correct VASP's stress for its cutoff."}, "notes": ["Our DFT code strained the relaxed crystal, in BLYP."], "values": {"bulk_modulus_in_GPa": 116, "shear_modulus_in_GPa": 26, "Young's_modulus_in_GPa": 73}, "structure": {"cell": {"a": 5.446, "b": 9.791, "c": 5.743}, "sites": [["Mn", "4a", 0.25, 0, 0], ["Si", "4g", 0, 0.25, 0.3409], ["O", "4f", 0.25, 0.25, 0.5], ["O", "8m", 0, 0.1121, 0.1795]], "relaxed_in": "BLYP", "starting_structure": "a measured one from the Crystallography Open Database"}, "notes_on_the_results": {"notes": ["Elastic constants in GPa (atoms relaxed under strains of about 1%, x along a and y in the plane of a and b, averaged over magnetic domains): C₁₁ = 220, C₁₂ = 90.5, C₁₃ = 108, C₂₂ = 126, C₂₃ = 100, C₃₃ = 129, C₄₄ = 33.4, C₅₅ = 34.8, C₆₆ = 17.9.", "A polycrystal, by Hill's mean: bulk modulus 116 GPa, shear modulus 26.2 GPa, Young's modulus 73.0 GPa, Poisson's ratio 0.39."]}, "run_times": {"this_calculation": ["Our DFT code, BLYP relaxation in a fixed cell for the elastic constants, 9 runs (40 atoms, 36 k-points, spin-polarised): from 59 s (4 steps) to 3.5 min (5 steps) on 16 vCPUs, summing to 14 min."]}}